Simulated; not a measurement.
{"formula": "Ba2PtCu", "space_group": "R3m", "property": "phonon-limited electrical resistivity", "method": {"name": "Harmonic phonons and their coupling to the electrons by linear response in PBEsol, with spin–orbit coupling, and then the Boltzmann equation, whose result our own script scales to the converged plasma energy", "program": "dft", "known_error": "In our tests on 16 heavy metals it gave 0.6 to 1.3 times the measured resistivities, and typically 0.85 times."}, "notes": ["The mesh of phonons stands for a supercell 13 Å wide. The electrons' smearing of 0.4 eV, with which the phonons were calculated, can hide a weak charge-density wave. For the sums over the Fermi surface, the phonons and their coupling were interpolated onto a much denser mesh.", "The resistivity that is given without an axis is the inverse of the conductivity's mean over directions, the mean free path is a mean too, and the plasma energy a root mean square.", "In our tests on 19 superconductors, which were without spin–orbit coupling, λ in PBEsol missed the value inferred from experiment by a factor of 1.4 on average.", "It's in PBEsol since we don't run r²SCAN's linear response with spin–orbit coupling."], "caution": "Some of these results are doubtful; see the notes after them.", "values": {"resistivity_300K_microohm_cm": 43, "resistivity_by_axis_300K_microohm_cm": {"a": 43, "c": 41}, "resistivity_rise_300K_percent_per_K": 0.34, "resistivity_77K_microohm_cm": 9.4, "resistivity_of_8nm_wire_along_best_of_three_axes_300K_microohm_cm": 52, "current_weighted_mean_free_path_300K_nm": 5.1, "drude_lifetime_300K_fs": 12, "electronic_thermal_conductivity_by_wiedemann_franz_300K_W_per_m_K": 17, "plasma_energy_eV": 3.1, "plasma_energy_by_axis_eV": {"a": 3.1, "c": 3.1}, "root_mean_square_fermi_speed_1e6_m_per_s": 0.35, "states_of_both_spins_at_fermi_level_per_eV_per_atom": 1.04, "electron_phonon_coupling_lambda": 0.35, "transport_electron_phonon_coupling": 0.36, "phonon_energy_below_which_half_of_the_transport_coupling_lies_meV": 7.8, "phonon_energy_below_which_half_of_the_resistivity_at_77K_lies_meV": 7.5}, "structure": {"cell": {"a": 4.465, "c": 24.947}, "sites": [["Ba", "3a", 0, 0, 0], ["Ba", "3a", 0, 0, 0.1615], ["Pt", "3a", 0, 0, 0.4139], ["Cu", "3a", 0, 0, 0.7475]], "relaxed_in": "r²SCAN+rVV10", "starting_structure": "a calculated one from the Alexandria database"}, "ground_state": {"method": "r²SCAN+rVV10", "program": "dft", "energy_above_hull_meV_per_atom": 51, "magnetic_order": "none"}, "notes_on_the_results": {"notes": ["The values aren't for the structure given, but for the one to which it relaxes again in PBEsol without dispersion forces or spin–orbit coupling, where its volume is 2.8% smaller.", "The density of states is averaged over much less than 0.1 eV, and a mean over that range differs from it.", "In μΩ cm, the resistivity is 1207 times the transport coupling, λ_tr, over the square of the plasma energy in eV, times 0.99 for how fully 300 K excites the phonons, and times 0.97 for the rest: the current favours the states that scatter least, and the bands change within kT of the Fermi level. The rise with temperature and the value at 77 K are by Ziman's formula, which at 77 K lay 10 to 80% above the full Boltzmann equation in our tests.", "The wire is a square one along c, the best of three directions at right angles, whose walls scatter every electron diffusely. Wires in other directions may differ: in our two tests on cubic metals, they gave up to 7% more in NiAl, and about twice as much in ReO₃.", "The mean free path isn't scaled to the converged plasma energy, and its convergence with the mesh for the Fermi surface wasn't checked. With an eighth of the points on the mesh for the Fermi surface, the resistivity comes out within 1%, and the wire's differs by under 1%. The full mesh's density of states is within 3% of the converged one. The phonons' own mesh wasn't refined. At q = (0, 0, 1.5) and q = (0.5, 0, 0.5) in the reciprocal axes of the cell that is given, where a distortion would double the primitive cell, the phonons are merely interpolated, so an instability there could be missed.", "The Fermi level lies on a narrow peak, where the density of states is 31% above its mean over about 0.2 eV either way. The smeared phonons don't feel that peak, and scattering would wash it out, so λ may be too high."]}, "run_times": {"this_property": ["PBEsol single point (4 atoms, 64 k-points): 5 s on 4 vCPUs (Intel Xeon).", "PBEsol relaxation (4 atoms, 338 k-points, 5 steps): 16 s on 4 vCPUs (Intel Xeon).", "PBEsol relaxation (4 atoms, 1,728 k-points, 5 steps): 33 s on 16 vCPUs (Intel Xeon).", "PBEsol+SOC DFPT electron–phonon coupling with its ground state, Boltzmann resistivity and Eliashberg equations (4 atoms, 432 k-points, 16-point q-mesh, 8,192-point fine k- and q-mesh): 21 min on 60 vCPUs (Intel Xeon).", "Together these used 21 vCPU-hours."]}}